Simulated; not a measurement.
{"formula": "LaMn2SiN", "space_group": "Cmcm", "property": "phonon spectrum", "method": {"name": "harmonic phonons by finite displacements in r²SCAN", "program": "The DFT code for the forces and phonopy 4.13 for the interpolation, with our own scripts for the force constants and sums", "known_error": "In our tests on crystals that r²SCAN makes magnetic metals, the highest optical frequency at Γ, without any longitudinal shift, was typically 4% from the measured one and at worst 19% (12 crystals), but it gave a stable ferromagnet (hcp Co) a large imaginary mode in two programs."}, "notes": ["The force constants are from frozen waves at 6 distinct wavevectors, on a superlattice that is at least 7 Å across.", "The electrons are smeared by 0.15 eV, which weakens any anomaly that comes from the Fermi surface.", "On a superlattice under 10 Å across the displacements may be off by 5% or more, since it has few of the long waves on which they rest.", "The sums over the modes are given whether or not the crystal survives to each temperature, and leave out anharmonicity, thermal expansion, the electrons' part and the spins' part.", "The k-points can move a metal's low modes far: in our tests a denser mesh raised one by half in one metal, and made a large imaginary one real in another.", "An instability that the Fermi surface causes between the calculated wavevectors could be missed, as could a weak one to a uniform strain.", "The Debye temperature is that of a Debye spectrum with the same mean frequency, and can lie far from the usual one, which rests on the sound waves.", "The dispersion's lines are in the reciprocal axes of the conventional cell, and run from Γ up to the wave that doubles the primitive cell. A point with * is interpolated, which is least sure for the lowest branches, and can make a real mode imaginary. On a superlattice under 10 Å across, a low mode with * can be off by half or more, as one was in our test of HfVGe.", "Wavevectors q are in the reciprocal axes of the conventional cell. After ≡ comes the shortest equivalent one.", "The remaining notes are on the crystal's structure and ground state.", "r²SCAN can choose the wrong magnetic order, or give one to a crystal that really has none."], "caution": "Some of these results are doubtful; see the notes after them.", "values": {"has_imaginary_modes": false, "highest_frequency_cm-1": 644, "optical_frequencies_at_gamma_cm-1": [93, 118, 125, 136, 136, 150, 163, 172, 177, 197, 203, 204, 218, 225, 265, 272, 283, 289, 297, 310, 324, 340, 343, 356, 388, 620, 620], "frequencies_at_zone_boundary_cm-1": {"q = (0, 0, 1/2)": [72, 72, 77, 77, 111, 111, 139, 139, 153, 153, 173, 173, 188, 188, 206, 206, 260, 260, 282, 282, 292, 292, 331, 331, 351, 351, 362, 362, 621, 621], "q = (1, 0, 0) ≡ (0, 1, 0)": [77, 84, 89, 107, 117, 118, 126, 133, 139, 146, 184, 190, 193, 194, 200, 204, 233, 265, 269, 275, 299, 310, 311, 312, 342, 345, 351, 392, 622, 644], "q = (1/2, 1/2, 0)": [88, 105, 119, 125, 129, 137, 142, 146, 147, 173, 179, 189, 190, 200, 200, 204, 241, 257, 264, 273, 282, 321, 323, 326, 339, 342, 355, 364, 626, 635], "q = (1, 0, 1/2) ≡ (0, 1, 1/2)": [92, 92, 100, 100, 118, 118, 130, 130, 161, 161, 182, 182, 187, 187, 196, 196, 236, 236, 292, 292, 293, 293, 329, 329, 349, 349, 362, 362, 631, 631], "q = (1/2, 1/2, 1/2)": [104, 104, 122, 122, 131, 131, 146, 146, 161, 161, 176, 176, 200, 200, 202, 202, 247, 247, 273, 273, 313, 313, 333, 333, 335, 335, 351, 351, 631, 631]}, "dispersion_cm-1": {"(ζ, 0, 0)": {"ζ = 0": [0, 0, 0, 93, 118, 125, 136, 136, 150, 163, 172, 177, 197, 203, 204, 218, 225, 265, 272, 283, 289, 297, 309, 324, 340, 343, 356, 388, 620, 620], "ζ = 1/2*": [88, 108, 119, 127, 127, 134, 136, 150, 151, 173, 182, 183, 193, 195, 202, 203, 241, 256, 268, 276, 277, 317, 326, 327, 339, 346, 349, 366, 626, 635], "ζ = 1": [77, 84, 89, 107, 117, 118, 126, 133, 139, 146, 184, 190, 193, 194, 200, 204, 233, 265, 269, 275, 299, 310, 311, 312, 342, 345, 351, 392, 622, 644]}, "(0, ζ, 0)": {"ζ = 0": [0, 0, 0, 93, 118, 125, 136, 136, 150, 163, 172, 177, 197, 203, 204, 218, 225, 265, 272, 283, 289, 297, 309, 324, 340, 343, 356, 388, 620, 620], "ζ = 1/2*": [49, 50, 77, 95, 119, 122, 130, 134, 148, 149, 179, 180, 194, 199, 202, 220, 242, 243, 270, 281, 302, 303, 311, 314, 342, 343, 354, 390, 621, 632], "ζ = 1": [77, 84, 89, 107, 117, 118, 126, 133, 139, 146, 184, 190, 193, 194, 200, 204, 233, 265, 269, 275, 299, 310, 311, 312, 342, 345, 351, 392, 622, 644]}, "(0, 0, ζ)": {"ζ = 0": [0, 0, 0, 93, 118, 125, 136, 136, 150, 163, 172, 177, 197, 203, 204, 218, 225, 265, 272, 283, 289, 297, 309, 324, 340, 343, 356, 388, 620, 620], "ζ = 1/4*": [41, 41, 62, 89, 107, 131, 134, 137, 145, 167, 170, 180, 189, 194, 205, 206, 247, 264, 278, 282, 286, 305, 318, 326, 340, 346, 355, 383, 621, 621], "ζ = 1/2": [72, 72, 77, 77, 111, 111, 139, 139, 153, 153, 173, 173, 188, 188, 206, 206, 260, 260, 282, 282, 292, 292, 331, 331, 351, 351, 362, 362, 621, 621]}}, "density_of_states": {"bin_width_cm-1": 40, "percent_of_modes": [0, 2, 12, 16, 18, 7, 9, 10, 17, 2, 0, 0, 0, 0, 0, 6, 0]}, "mean_frequency_cm-1": 245, "mean_frequency_by_element_cm-1": {"La": 121, "Mn": 207, "Si": 286, "N": 403}, "debye_temperature_of_the_mean_frequency_K": 470, "widest_gap_cm-1": 228, "branch_groups": [{"branches": 28, "range_cm-1": [0, 392], "kinetic_energy_percent": {"Mn": 42, "La": 21, "Si": 21, "N": 15}}, {"branches": 2, "range_cm-1": [620, 644], "kinetic_energy_percent": {"N": 90, "Mn": 10}}], "zero_point_energy_meV_per_atom": 45.5, "vibrational_free_energy_meV_per_atom": {"50 K": 45, "100 K": 43, "200 K": 30, "298 K": 8, "600 K": -101, "1000 K": -304}, "vibrational_entropy_J_per_K_mol_atoms": {"50 K": 1.6, "100 K": 6.9, "200 K": 17.7, "298 K": 25.9, "600 K": 42.1, "1000 K": 54.6}, "isochoric_heat_capacity_J_per_K_mol_atoms": {"50 K": 4.1, "100 K": 11.6, "200 K": 19.1, "298 K": 21.8, "600 K": 24.1, "1000 K": 24.6}, "isochoric_specific_heat_at_298_K_J_per_g_K": 0.375, "mean_on_site_force_constant_N_per_m": {"La": 131, "Mn": 161, "Si": 144, "N": 154}, "rms_displacement_along_one_axis_at_298_K_Å": {"La": 0.069, "Mn": 0.071, "Si": 0.074, "N": 0.081}, "rms_displacement_along_one_axis_at_0_K_Å": {"La": 0.033, "Mn": 0.041, "Si": 0.049, "N": 0.059}, "rms_displacement_by_axis_at_298_K_Å": {"La": {"a": 0.069, "b": 0.066, "c": 0.072}, "Mn": {"a": 0.075, "b": 0.069, "c": 0.07}, "Si": {"a": 0.071, "b": 0.074, "c": 0.079}, "N": {"a": 0.089, "b": 0.071, "c": 0.083}}}, "structure": {"cell": {"a": 3.879, "b": 11.38, "c": 7.267}, "sites": [["La", "4c", 0, 0.4565, 0.25], ["Mn", "8f", 0, 0.1646, 0.0574], ["Si", "4c", 0, 0.731, 0.25], ["N", "4a", 0, 0, 0]], "relaxed_in": "r²SCAN", "starting_structure": "a calculated one, made by putting other elements into a structure from the Materials Project or the Crystallography Open Database and relaxing it with the learned potential PET-OMat"}, "ground_state": {"method": "r²SCAN", "program": "dft", "energy_above_hull_meV_per_atom": 0, "magnetic_order": "antiferromagnetic"}, "notes_on_the_results": {"notes": ["The zone's boundary is listed only where a wave doubles the cell. The softest mode there has 72% of its kinetic energy on La and 21% on Mn, and moves the atoms mostly along a. La moves furthest.", "It's calculated as a metal, without LO–TO splitting, so if the real crystal has a gap, the top of each band of modes may be too low.", "The forces are those of its calculated antiferromagnetic order at 0 K.", "The remaining notes are on the crystal's structure and ground state.", "Calculated moments can open a gap as narrow as this crystal's in one that is really a metal, as r²SCAN's do in TaSe₂, though a real gap may also be wider."]}, "run_times": {"this_property": ["r²SCAN single point, 48 runs (spin-polarised): from 23 s (10 atoms, 384 k-points) to 1.8 min (20 atoms, 192 k-points) on 16 vCPUs, summing to 58 min.", "phonopy, phonon spectrum and thermal properties from given force constants (10 atoms): 2 s on 4 vCPUs (AMD EPYC).", "phonopy, phonon density of states from given force constants (10 atoms): 2 s on 4 vCPUs (AMD EPYC).", "phonopy, phonon dispersion from given force constants (10 atoms): 2 s on 4 vCPUs (AMD EPYC).", "Together these used 15 vCPU-hours."]}}